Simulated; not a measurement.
{"formula": "In3V2F9", "space_group": "R-3c", "property": "relaxed structure and formation energy", "method": {"name": "r²SCAN+U (U = 1 eV on V)", "program": "dft", "known_error": "On oxides and halides with a U in our tests, it missed measured formation enthalpies by 0.03 eV per atom and volumes by 1% on average. Its competing phases and elements may have used any of our builds. Put on one zero, their energies agreed within 0.13 meV per atom in nine of ten, but about one magnetic run in fifty ended in another state."}, "notes": ["A learned potential took the relaxation's first steps, and DFT finished it. No distortion of lower symmetry was looked for, except any that an order of spins or orbitals brings, so the crystal may be unstable against one.", "The hull is built from a list of measured and predicted phases of these elements, in the same method. Most of those were relaxed by a learned potential and then loosely by DFT, which in a few left the potential's cell as it was.", "The energies of the metals with a U, and of O₂, F₂ and Cl₂, each have a shift that is fitted to measured formation enthalpies.", "In our tests on fluorides of Cr and Co, the method favoured the metal's higher valence by about 0.2 eV per metal atom, which bears on the energy above the hull.", "A label such as F1 counts that element's sites, in the structure's order.", "The formation energy is relative to tetragonal In, V's fitted energy and F₂'s fitted energy.", "Our list of phases has no other structure of this formula, so none was compared.", "In our tests on five chlorides and bromides, the gap in r²SCAN with a U was up to 1.5 eV too narrow. We have tested no fluoride, whose gap may be several eV too narrow.", "r²SCAN+U can choose the wrong magnetic order, or give one to a crystal that really has none."], "caution": "Some of these results are doubtful; see the notes after them.", "structure": {"cell": {"a": 10.607, "c": 14.456}, "sites": [["In", "18e", 0.3792, 0, 0.25], ["V", "12c", 0, 0, 0.1514], ["F", "18e", 0.864, 0, 0.25], ["F", "36f", 0.0137, 0.1623, 0.0876]], "relaxed_in": "r²SCAN+U (U = 1 eV on V)", "before_relaxation": {"source": "a calculated one from the Alexandria database", "space_group": "R-3c", "cell": {"a": 10.767, "c": 15.049}, "sites": [["In", "18e", 0.3782, 0, 0.25], ["V", "12c", 0, 0, 0.1536], ["F", "18e", 0.8634, 0, 0.25], ["F", "36f", 0.0116, 0.1616, 0.0906]]}}, "values": {"formation_energy_eV_per_atom": -2.533, "energy_above_hull_meV_per_atom": 103, "band_gap_eV": 1.76, "gap_is_direct": true, "least_direct_gap_eV": 1.76, "density_g_per_cm3": 4.37, "volume_Å3_per_atom": 16.77, "magnetic_order": "antiferromagnetic", "kind_of_order_is_decided_in_this_method": true, "net_moment_μB_per_formula_unit": 0.0, "dimensions_of_bonding": 3, "is_polar": false, "nearest_neighbours_Å": {"V–F": 1.89, "In–F": 2.54}, "neighbours": {"In": "6 F (2 at 2.54, 2 at 3.02 and 2 at 3.07 Å, the nearest two 76° apart) [2 more F at 3.21 Å]", "V": "6 F (3 at 1.89 and 3 at 2.03 Å) [VF₆ octahedron, angles 76 to 98°]", "F1": "2 V at 2.03 Å (89° apart)", "F2": "1 V at 1.89 Å and 2 In at 2.54 and 3.02 Å"}, "shortest_distances_of_other_pairs_Å": {"V–V": 2.85, "In–V": 3.46}, "lowest_mixture_of_other_formulas": [{"formula": "InVF4", "space_group": "C2/c", "share_of_atoms": 0.857, "formation_energy_eV_per_atom": -2.761, "structure_is_from": "Alexandria"}, {"formula": "InF2", "space_group": "C2/c", "share_of_atoms": 0.107, "formation_energy_eV_per_atom": -2.512, "structure_is_from": "Alexandria"}, {"formula": "In", "share_of_atoms": 0.036}], "energy_above_that_mixture_meV_per_atom": 103}, "notes_on_the_results": {"notes": ["Through its 6 F, In shares edges with 2 V, and corners with 6 In (In–F–In 95 to 106°) and 4 V. Through its 6 F, V shares a face with 1 V, edges with 3 In, and corners with 6 In.", "Occupations of the d shells' natural orbitals, out of 1 for each spin, with U = 1 eV on V: V, majority 0.99 × 2, 0.20 × 2, 0.12 and minority 0.18 × 2, 0.10, 0.08 × 2.", "The electrons with a U may settle in several states, and this is the lowest that a search found in this cell.", "The band gap is direct, at a point near k = (0.25, 0, 0.79). The valence bands are as high at a point near k = (0.17, 0.17, 1), to within 0.01 eV. The conduction bands are as low at a point near k = (0, 0, 0.57), to within 0.01 eV. Here k is in the reciprocal axes of the conventional cell."]}, "run_times": {"relaxation_and_ground_state": ["The learned potential PET-OMat, first guess at the structure, which DFT may not use (28 atoms): 7 s on 4 vCPUs (Intel Xeon).", "r²SCAN+U single point, 6 runs (28 atoms, spin-polarised): from 21 s (3×3×3 k-mesh) to 31 s (3×3×3 k-mesh, light settings) on 4 vCPUs (AMD EPYC), summing to 2.5 min.", "r²SCAN+U single point, 8 runs (spin-polarised, light settings): from 9 s (28 atoms, 3×3×3 k-mesh) to 17 s (56 atoms, 8 k-points) on 16 vCPUs (AMD EPYC), summing to 1.8 min.", "r²SCAN+U search for the lowest filling of the orbitals, 2 runs (28 atoms, 9 k-points, spin-polarised, light settings): 21 s to 12 min each on 4 vCPUs (AMD EPYC).", "r²SCAN+U relaxation, 4 runs (28 atoms, spin-polarised): from 21 s (3×3×3 k-mesh, 8 steps) to 52 s (108 k-points, 4 steps) on 16 vCPUs (AMD EPYC), summing to 2.0 min.", "r²SCAN+U single point (28 atoms, 3×3×3 k-mesh, light settings): 17 s on 4 vCPUs (AMD EPYC).", "r²SCAN+U single point with band energies, 2 runs (28 atoms, 108 k-points, spin-polarised): 30 s (bands at 37 k-points) and 41 s (bands at 45 k-points) on 16 vCPUs (AMD EPYC).", "Together these used 2.3 vCPU-hours."]}}